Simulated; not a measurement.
{"formula": "SrAlSi5O2N7", "space_group": "P1", "property": "Pockels effect", "method": {"name": "r²SCAN perturbation theory for χ⁽²⁾, the Raman tensors, the Born charges and the vibrations at Γ, in a clamped cell at 0 K and at low optical frequency", "program": "The DFT code, with our own scripts for combining those by Veithen, Gonze and Ghosez's formula", "known_error": "In our tests on ten bulk crystals with gaps over 1.5 eV in r²SCAN, a main entry was typically 16% from the measured one and 0.6 to 1.3 times it, but three or four times off against films of AlN and GaN, and other entries were rougher."}, "notes": ["r is in Voigt's notation, with x along a and y in the plane of a and b. Symmetry gives the entries that aren't listed, and all change sign in the inverted crystal.", "Each largest value is over all polarisations of the light and directions of the field. The field's sense, which isn't given, is the one that makes r positive, and its parts' signs follow that.", "A field E changes the refractive index n by −n³rE/2.", "The electrons' and the ions' parts are given for the six largest entries only.", "The remaining notes are on the crystal's structure and ground state.", "The gap in r²SCAN is typically 20 to 30% too narrow, by our tests."], "structure": {"cell": {"a": 4.897, "b": 6.782, "c": 6.814, "alpha": 74.94, "beta": 69.41, "gamma": 68.91}, "sites": [["Sr", "1a", 0, 0, 0], ["Al", "1a", 0.5637, 0.4952, 0.1316], ["Si", "1a", 0.065, 0.2982, 0.3182], ["Si", "1a", 0.2277, 0.8231, 0.4648], ["Si", "1a", 0.2449, 0.4329, 0.8385], ["Si", "1a", 0.5581, 0.1079, 0.518], ["Si", "1a", 0.7322, 0.624, 0.6439], ["O", "1a", 0.3531, 0.7394, 0.2334], ["O", "1a", 0.8157, 0.4651, 0.4758], ["N", "1a", 0.0548, 0.651, 0.6694], ["N", "1a", 0.3768, 0.193, 0.754], ["N", "1a", 0.4328, 0.2638, 0.3018], ["N", "1a", 0.5072, 0.5268, 0.8728], ["N", "1a", 0.5132, 0.8595, 0.5328], ["N", "1a", 0.958, 0.0652, 0.4276], ["N", "1a", 0.9814, 0.4039, 0.0828]], "relaxed_in": "r²SCAN", "starting_structure": "a calculated one from the Materials Project"}, "values": {"largest_r_pm_per_V": 4.66, "largest_n3r_pm_per_V": 31.3, "largest_n3r_over_the_permittivity_along_the_field_pm_per_V": 2.21, "of_the_largest_r": {"light_polarised": "at θ = 86° from z and φ = 77° from x", "field": "at θ = 64° from z and φ = 88° from x", "electrons_part_pm_per_V": 0.56, "ions_part_pm_per_V": 4.1, "clamped_permittivity_along_the_field": 16.3, "vibrations_that_give_most": [{"frequency_cm-1": 58, "part_pm_per_V": 2.97, "kinetic_energy": "75% on Sr, 12% on N and 11% on Si"}, {"frequency_cm-1": 81, "part_pm_per_V": 0.68, "kinetic_energy": "76% on Sr and 10% on N"}, {"frequency_cm-1": 111, "part_pm_per_V": 0.49, "kinetic_energy": "72% on Sr, 13% on N and 11% on Si"}]}, "of_the_largest_n3r_over_the_permittivity": {"light_polarised": "at θ = 83° from z and φ = 78° from x", "field": "at θ = 86° from z and φ = 58° from x", "refractive_index": 1.885, "r_pm_per_V": 3.78, "electrons_part_pm_per_V": 0.54, "ions_part_pm_per_V": 3.24, "clamped_permittivity_along_the_field": 11.4, "vibrations_that_give_most": [{"frequency_cm-1": 58, "part_pm_per_V": 1.72, "kinetic_energy": "75% on Sr, 12% on N and 11% on Si"}, {"frequency_cm-1": 111, "part_pm_per_V": 0.94, "kinetic_energy": "72% on Sr, 13% on N and 11% on Si"}]}, "r_pm_per_V": {"r22": 3.9, "r11": 2.64, "r12": -2.02, "r23": 1.79, "r62": 1.22, "r33": -0.87, "r63": 0.83, "r31": 0.69, "r32": -0.62, "r61": -0.61, "r52": 0.43, "r42": 0.42, "r51": 0.35, "r13": 0.34, "r21": 0.28, "r41": 0.21, "r53": 0.16, "r43": -0.13}, "electrons_parts_pm_per_V": {"r22": 0.42, "r11": 0.04, "r12": -0.3, "r23": 0.23, "r62": 0.25, "r33": -0.05}, "ions_parts_pm_per_V": {"r22": 3.47, "r11": 2.6, "r12": -1.72, "r23": 1.56, "r62": 0.97, "r33": -0.82}, "refractive_indices_for_light_polarised": {"at θ = 53° from z and φ = 87° from x": 1.875, "at θ = 52° from z and φ = −39° from x": 1.904, "at θ = 60° from z and φ = −157° from x": 1.917}}, "ground_state": {"method": "r²SCAN", "program": "dft", "energy_above_hull_meV_per_atom": 21, "magnetic_order": "none"}, "notes_on_the_results": {"notes": ["The electrons' response keeps r²SCAN's own gap, which is about 4.1 eV on its k-mesh, though a mesh can miss the band edges. The cell is clamped, as above its acoustic resonances, so the part that a piezoelectric strain adds is left out.", "The product n³r is largest for about the same light and field as r."]}, "run_times": {"this_property": ["r²SCAN DFPT Raman tensors and χ⁽²⁾ with their ground state (16 atoms, 36 k-points, further k-points of its own for the field's response): 65 s on 16 vCPUs (Intel Xeon).", "r²SCAN DFPT Γ-point phonons, permittivity and Born charges with their ground state (16 atoms, 60 k-points, further k-points of its own for the field's response): 53 s on 16 vCPUs (Intel Xeon).", "Together these used 31 vCPU-minutes."]}}